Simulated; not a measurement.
{"formula": "Na2MnRh2Se6", "space_group": "C2/m", "property": "band gap", "method": {"name": "HSE06, without phonons or spin–orbit coupling", "program": "dft", "known_error": "In our tests on 44 magnetic insulators of 3d metals, HSE06 missed the measured gap, mostly an edge of absorption, by 0.7 eV on average, and was usually too wide."}, "notes": ["Whether the gap is direct is judged in the zone of the magnetic cell, which is twice as large as the crystal's primitive cell and folds its bands.", "HSE06 can hold up moments and open a false gap in a compound that is really a metal, as many with one d electron or a mixed valence are.", "The remaining notes are on the crystal's structure and ground state.", "r²SCAN can choose the wrong magnetic order, or give one to a crystal that really has none."], "values": {"band_gap_eV": 0.76, "gap_type": "indirect", "least_direct_gap_eV": 0.81}, "structure": {"cell": {"a": 6.398, "b": 11.099, "c": 7.16, "beta": 107.42}, "sites": [["Na", "4g", 0, 0.1656, 0], ["Mn", "2c", 0, 0, 0.5], ["Rh", "4h", 0, 0.3322, 0.5], ["Se", "4i", 0.2675, 0, 0.3066], ["Se", "8j", 0.231, 0.1667, 0.692]], "relaxed_in": "r²SCAN", "starting_structure": "a calculated one from the Alexandria database"}, "ground_state": {"method": "r²SCAN", "program": "dft", "energy_above_hull_meV_per_atom": 23, "band_gap_eV": 0.59, "magnetic_order": "antiferromagnetic"}, "run_times": {"this_property": ["HSE06 single point with band energies, 2 runs (22 atoms, 18 k-points, bands at 10 k-points, spin-polarised): 98 s to 2.2 min each on 32 vCPUs (Intel Xeon).", "PBEsol+U single point, 6 runs (22 atoms, 8 k-points, spin-polarised): 16 to 37 s each on 4 vCPUs (Intel Xeon), summing to 2.8 min.", "PBEsol+U search for the lowest filling of the orbitals (22 atoms, 8 k-points, spin-polarised, light settings): 62 s on 4 vCPUs (Intel Xeon).", "Together these used 2.3 vCPU-hours."]}}